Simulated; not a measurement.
{"material": "amorphous Hf₇₄Si₂₆ oxide", "family": "optical oxide films and glasses", "design": {"base": "Hf", "second": "Si", "second_percent": 26, "third": null, "third_percent": 0, "fourth": null, "fourth_percent": 0}, "nominal_atomic_percent": {"Hf": 24.67, "O": 66.67, "Si": 8.67}, "method": "One cell of this glass, which learned potentials quenched from the melt and DFT then relaxed. One cell's values scatter about the glass's. Springs kept the hot anions from pairing. So fast a quench leaves more disorder than a real glass has, and the composition may really crystallise or unmix. VASP then calculated the cells in r²SCAN+rVV10 at one k-point, without spin. A cell counts as relaxed if no force is over 0.15 eV/Å. A learned potential proposes how the ions follow a strain or a field, and directions in which it slides are pinned. That can leave one cell's modulus a fifth too high. The moduli are Voigt's averages, an upper bound. Neighbours are counted within 1.32 times the cation's usual distance to its three nearest anions, and their means are over the cations. The mean bond length averages each kind of bond's median. The formation energy is from the elements' crystals and molecules, whose runs had their own cutoff and k-meshes, with no correction. The electrons' responses are plain r²SCAN's. The spectrum is of independent electrons on a finer mesh, with the empty bands raised by HSE06's shift. Tauc's line is fitted where α is 30,000 to 200,000 per cm, and no gap is given where it ends well below the cells' lowest transitions. The index is at 633 nm, from ε∞ in a finite field, with that spectrum's dispersion.", "check_against_measurements": {"summary": "Against measurements on dense films and bulk glasses of oxides and oxynitrides, this method's mean error, and its root-mean-square error in a change, were: density 1% low and 5% (45 cases); Young's modulus 18% low and 21% (29 cases); index 1% high and 3% (34 cases); dielectric constant κ 3% low and 37% (76 cases); Tauc gap 13% low and 23% (31 cases, and 1 with no value). Over amorphous materials of all sorts, they were 1% high and 2% for 50 bond lengths, and 1% high and 13% for 53 coordination numbers. No formation energy or thermal conductivity was compared.", "properties": {"density": {"bar": "met", "least_change_taken_as_resolved": "12%"}, "Young's modulus": {"bar": "missed, with an error in a change of 21% (23% among films), against a bar of 11% and 64% for predicting no change", "least_change_taken_as_resolved": "26%"}, "refractive index": {"bar": "missed, with an error in a change of 4.1% among films, against a bar of 3.5% and 19% for predicting no change", "least_change_taken_as_resolved": "7%"}, "dielectric constant κ": {"bar": "missed, with an error in a change of 37% (45% among films), against a bar of 15% and 90% for predicting no change", "least_change_taken_as_resolved": "57%"}, "Tauc gap": {"bar": "missed, with an error in a change of 23%, against a bar of 9% and 39% for predicting no change", "least_change_taken_as_resolved": "26%"}, "mean bond length": {"bar": "missed, with an error in a change of 2.7% among films, against a bar of 2% and 22% for predicting no change", "least_change_taken_as_resolved": "4%"}, "mean coordination number": {"bar": "missed, with an error in a change of 13% (15% among films), against a bar of 10% and 69% for predicting no change", "least_change_taken_as_resolved": "17%"}}}, "atoms_in_the_cell": {"Hf": 25, "O": 66, "Si": 8}, "density_g_per_cm3": 7.951, "youngs_modulus_gpa": 151.631, "mean_coordination": 5.97, "mean_bond_length_angstrom": 2.028, "formation_energy_ev_per_atom": -3.544, "static_dielectric_constant": 15.722, "refractive_index": 1.978, "tauc_gap_ev": 5.798, "bulk_modulus_gpa": 139.015, "shear_modulus_gpa": 57.514, "electronic_dielectric_constant": 3.815, "hse06_gap_between_levels_at_gamma_ev": 5.504, "failures": [], "structure_from_the_learned_potential": {"cubic_cell_side_angstrom": 10.742, "positions_angstrom": {"Hf": [[5.833, 1.058, 2.32], [10.544, 6.456, 3.047], [3.44, 8.654, 10.187], [7.892, 2.384, 5.487], [5.403, 0.237, 8.715], [2.968, 4.433, 3.709], [9.162, 1.732, 8.679], [1.327, 3.849, 7.991], [5.114, 5.444, 9.279], [3.2, 7.101, 6.514], [2.417, 5.478, 0.586], [10.132, 4.073, 0.53], [3.159, 9.261, 3.315], [0.986, 9.528, 5.743], [1.583, 0.675, 9.063], [7.239, 4.095, 2.698], [6.103, 9.279, 4.49], [1.77, 1.842, 1.921], [8.076, 7.059, 0.428], [5.064, 6.61, 2.094], [6.173, 7.876, 7.781], [0.651, 6.798, 8.716], [5.498, 4.387, 5.55], [8.268, 5.146, 8.274], [3.073, 1.46, 6.121]], "O": [[4.597, 0.543, 6.932], [10.232, 9.841, 1.259], [7.378, 4.417, 4.747], [7.534, 7.977, 4.853], [6.302, 8.024, 1.203], [8.999, 5.497, 10.156], [1.386, 0.213, 7.115], [9.66, 2.869, 4.582], [6.8, 6.624, 9.373], [5.186, 4.773, 3.307], [3.081, 6.125, 2.466], [1.035, 4.675, 9.934], [2.508, 3.774, 1.828], [10.102, 7.974, 9.851], [5.417, 9.042, 9.284], [8.132, 9.139, 0.099], [7.198, 1.307, 9.191], [9.054, 7.253, 2.112], [6.597, 4.043, 9.39], [0.985, 8.12, 2.704], [2.714, 2.353, 7.964], [4.7, 10.632, 3.596], [9.386, 9.109, 6.312], [0.277, 2.355, 8.931], [4.103, 1.897, 1.588], [5.047, 8.346, 6.159], [6.166, 2.753, 6.363], [3.6, 8.84, 1.36], [1.731, 10.56, 2.34], [0.898, 4.841, 4.121], [8.988, 0.912, 6.808], [1.012, 3.154, 6.16], [0.067, 2.34, 1.249], [8.57, 3.335, 7.432], [8.152, 6.933, 7.118], [4.341, 6.488, 0.163], [6.947, 2.179, 3.573], [6.642, 2.705, 1.102], [10.29, 5.333, 7.861], [4.227, 7.148, 8.35], [4.851, 8.014, 3.541], [3.469, 10.553, 9.31], [3.83, 4.103, 10.35], [10.094, 0.006, 9.411], [10.585, 9.982, 4.077], [2.052, 7.131, 10.119], [2.391, 1.865, 10.605], [6.776, 5.633, 1.426], [8.621, 2.892, 10.294], [2.236, 5.626, 7.675], [10.005, 6.913, 4.999], [3.694, 5.626, 5.315], [9.128, 4.494, 2.245], [7.336, 0.069, 5.254], [5.846, 5.5, 7.254], [0.551, 5.601, 1.4], [7.066, 10.041, 2.651], [2.458, 10.66, 4.89], [7.151, 9.737, 7.604], [5.108, 2.017, 9.874], [5.993, 0.003, 0.56], [1.348, 8.057, 7.289], [3.86, 3.049, 5.023], [2.382, 8.196, 4.962], [1.367, 9.646, 10.173], [1.555, 2.459, 3.839]], "Si": [[6.88, 2.631, 10.198], [0.425, 3.333, 4.669], [6.915, 9.523, 1.083], [10.438, 9.481, 10.41], [0.363, 9.632, 2.593], [8.806, 7.602, 5.759], [8.22, 10.271, 6.505], [3.872, 2.509, 0.056]]}}, "structure_relaxed_by_dft": {"cubic_cell_side_angstrom": 10.625, "positions_angstrom": {"Hf": [[5.839, 1.084, 2.26], [10.28, 6.296, 3.002], [3.464, 8.49, 10.034], [7.804, 2.354, 5.382], [5.397, 0.164, 8.565], [3.0, 4.605, 3.759], [9.113, 1.661, 8.492], [1.388, 3.715, 7.916], [5.13, 5.396, 9.298], [2.973, 7.006, 6.591], [2.464, 5.431, 0.669], [10.087, 4.003, 0.548], [2.883, 8.764, 3.224], [0.858, 9.288, 5.714], [1.611, 0.589, 8.869], [7.115, 4.177, 2.67], [5.372, 9.645, 5.07], [1.944, 1.777, 1.936], [8.077, 7.133, 0.314], [5.122, 6.835, 2.146], [6.12, 7.683, 7.61], [0.519, 6.534, 8.794], [5.483, 4.37, 5.535], [8.214, 5.0, 8.183], [2.919, 1.411, 5.842]], "O": [[4.609, 0.392, 6.528], [10.071, 9.867, 1.202], [7.359, 4.436, 4.741], [6.967, 7.993, 5.449], [6.401, 8.152, 1.268], [9.087, 5.515, 9.982], [1.331, 0.224, 6.89], [9.575, 2.729, 4.458], [6.776, 6.583, 9.326], [5.191, 4.937, 3.334], [3.061, 6.321, 2.562], [1.077, 4.574, 9.886], [2.575, 3.794, 1.964], [10.009, 7.858, 9.901], [5.408, 8.866, 9.146], [8.045, 9.159, 10.406], [7.202, 1.23, 9.105], [8.968, 7.309, 2.05], [6.615, 3.99, 9.24], [0.903, 8.037, 2.589], [2.794, 2.192, 7.767], [4.669, 0.087, 3.534], [9.226, 8.977, 6.169], [0.326, 2.278, 8.848], [4.094, 1.92, 1.461], [4.557, 8.32, 6.418], [6.092, 2.714, 6.335], [3.702, 8.622, 1.352], [1.746, 10.385, 2.306], [0.91, 4.658, 4.092], [8.886, 0.849, 6.631], [1.057, 2.975, 6.098], [0.222, 2.355, 1.324], [8.498, 3.218, 7.273], [8.237, 6.845, 7.253], [4.362, 6.403, 0.276], [6.762, 2.319, 3.547], [6.605, 2.769, 1.044], [10.253, 5.037, 7.736], [4.174, 6.935, 8.382], [4.757, 8.108, 3.75], [3.456, 10.33, 9.004], [3.773, 4.055, 10.204], [10.075, 10.551, 9.145], [10.447, 9.878, 4.038], [2.044, 7.013, 10.049], [2.389, 1.785, 10.408], [6.741, 5.72, 1.397], [8.616, 2.873, 10.123], [2.177, 5.52, 7.714], [9.5, 6.753, 4.833], [3.718, 5.599, 5.431], [9.06, 4.558, 2.262], [7.186, 0.097, 5.044], [5.941, 5.487, 7.211], [0.597, 5.539, 1.417], [7.37, 10.441, 2.164], [2.59, 10.135, 4.867], [6.945, 9.703, 7.401], [5.093, 2.029, 9.59], [5.729, 0.011, 0.33], [1.154, 7.927, 7.369], [3.815, 3.074, 4.92], [1.998, 7.759, 4.929], [1.418, 9.532, 10.115], [1.575, 2.095, 3.917]], "Si": [[6.873, 2.586, 10.051], [0.469, 3.134, 4.599], [6.917, 9.643, 0.834], [10.363, 9.405, 10.285], [0.295, 9.573, 2.531], [8.49, 7.5, 5.779], [8.061, 10.139, 6.282], [3.865, 2.445, 10.545]]}}, "run_times": ["melt and quench on the learned potential PET-MAD-S 1.6, 6 runs (99 to 102 atoms): 3,770 to 7,107 s each on 4 vCPUs (AMD EPYC, Intel Xeon).", "r²SCAN+rVV10 relaxation in VASP, 6 runs (99 to 102 atoms): 357 to 834 s each on 16 vCPUs (AMD EPYC, Intel Xeon).", "r²SCAN response to a field in VASP, 4 runs (99 to 102 atoms): 1,188 to 1,568 s each on 16 vCPUs (AMD EPYC, Intel Xeon).", "r²SCAN+rVV10 force constants in VASP, 4 runs (99 to 102 atoms): 499 to 598 s each on 16 vCPUs (AMD EPYC, Intel Xeon).", "r²SCAN+rVV10 elastic constants in VASP, 6 runs (99 to 102 atoms): 722 to 1,341 s each on 16 vCPUs (AMD EPYC, Intel Xeon).", "HSE06 levels in VASP, 4 runs (99 to 102 atoms): 224 to 333 s each on 16 vCPUs (AMD EPYC, Intel Xeon).", "r²SCAN optical spectrum in VASP, 4 runs (99 to 102 atoms): 424 to 1,072 s each on 16 vCPUs (AMD EPYC, Intel Xeon)."]}